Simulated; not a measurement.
{"formula": "Ca2ScPt4Ga3", "space_group": "P-4m2", "property": "optical response and colour of a metal", "method": {"name": "r²SCAN", "program": "dft", "known_error": "In our tests on 21 metals, its reflectance near 633 nm missed the measured one by 4 percentage points in the median, but by 19 to 28 in copper, TiN and AuAl₂, and in an earlier test by 38 in VN."}, "notes": ["The spectrum is that of independent particles, without local fields or spin–orbit coupling. The free electrons' damping isn't calculated, but taken as 0.1 eV. The transitions between bands are smeared by 0.1 eV, and their lifetimes, which would smooth peaks and dips, are left out.", "A reflectance is a flat surface's at normal incidence, and the colour is that of its mirror reflection in daylight. They and ε are means over polarisations. The film is free-standing and has that mean ε, and the sunlight is AM1.5G. The sphere is far smaller than the wavelength, and a value for a range is a mean over photon energy. The dip is the lowest clear local minimum from 390 to 750 nm, and its place is only rough.", "The lowest plasmon is taken as the first energy at which ε₁ rises through zero with an ε₂ under 2, or under 5 if that zero is sharp. The strongest peak of energy loss can lie far higher. Over 8 eV ε₁ often grazes zero, so the plasmon can be many eV wide, and another zero could have counted. Its energy hasn't been tested against measurement."], "structure": {"cell": {"a": 4.139, "c": 11.218}, "sites": [["Ca", "2g", 0, 0.5, 0.2637], ["Sc", "1a", 0, 0, 0], ["Pt", "1c", 0.5, 0.5, 0.5], ["Pt", "1d", 0, 0, 0.5], ["Pt", "2g", 0, 0.5, 0.8523], ["Ga", "1b", 0.5, 0.5, 0], ["Ga", "2g", 0, 0.5, 0.6293]], "relaxed_in": "r²SCAN", "starting_structure": "a calculated one from the Alexandria database"}, "values": {"unscreened_plasma_energy_of_free_electrons_eV": 3.27, "least_unscreened_plasma_energy_over_polarisations_eV": 2.56, "polarisation_of_plasmon_and_onset": "across c", "lowest_plasmon_eV": 12.9, "interband_onset_eV": null, "reflectance_percent": {"450 nm": 48, "550 nm": 50, "633 nm": 59, "650 nm": 58}, "permittivity_at_633_nm": {"ε1": -6.0, "ε2": 15}, "dip_in_reflectance": {"wavelength_nm": 390, "reflectance_percent": 36}, "interband_ε2": {"0.5 eV": 69, "0.75 eV": 60, "1 eV": 40, "1.25 eV": 29, "1.5 eV": 26, "2 eV": 14, "3 eV": 7.9, "5 eV": 6.8}, "plasmonic_quality_−ε1/ε2_at_633_nm": 0.4, "colour_CIELAB": {"L*": 78, "a*": 3, "b*": 6, "C*": 6}, "sunlight_absorbed_by_an_opaque_piece_percent": 41, "daylight_through_a_10_nm_film_percent": 35, "width_of_hyperbolic_range_eV": 0.0, "absorption_of_a_small_sphere_in_water_um2_per_um3": {"400 to 700 nm": 24, "700 to 1350 nm": 5.6}, "mean_interband_ε2_from_800_to_2500_nm": 43}, "ground_state": {"method": "r²SCAN", "program": "dft", "energy_above_hull_meV_per_atom": 31, "magnetic_order": "none"}, "notes_on_the_results": {"notes": ["The free electrons' plasma energy is 3.27 eV (3.6 across c and 2.6 along c). The plasmon is given for light polarised across c, where the crystal conducts best. That polarisation's ε₁ first rises through zero at 2.25 eV, but with an ε₂ of 11 that is too damped to count as a plasmon. The lowest zero that is sharp, or has little loss, is the plasmon at 12.90 eV.", "For light polarised across c, the ε₂ of the transitions between bands is already over 1 at 0.3 eV, the lowest energy that is looked at, so no onset is given. A clear window, in which it stays under 1 just above the plasmon, is looked for only where the plasmon lies under 5 eV.", "At 633 nm, by axis, ε is −2.4 + 15i across c and −13 + 14i along c. Depending on the polarisation, it reflects 53% across c and 71% along c, a contrast of 18 points.", "Between 0.5 and 5 eV, a small sphere of it in water absorbs with its most prominent peak at 3.00 eV, where its cross-section for each volume is 38 μm² per μm³ and ε is −1.6 + 5.6i for the polarisation that absorbs most. By 5 eV that cross-section has risen further, to 65. The sphere's plasmon needs ε₁ near −3.5 and a small ε₂.", "From 4.30 eV to 4.85 eV, ε₁ is negative for one polarisation and positive for another, and that is the widest of several such stretches. But to count as hyperbolic it has to be larger in size than ε₂ in both, and no such range is 0.05 eV wide. Within that stretch it comes nearest at 4.53 eV, where ε is −0.62 + 6.8i across c and 0.64 + 7.1i along c."]}, "run_times": {"this_property": ["r²SCAN single point with independent-particle optics (10 atoms, 324 k-points, 162-point k-mesh for the optics, 165 bands, k·p interpolation between the k-points): 2.2 min on 4 vCPUs (AMD EPYC)."]}}